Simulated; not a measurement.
{"formula": "Sr2FeSnO6", "space_group": "P4/mmm", "property": "magnetocrystalline anisotropy and orbital moments", "method": {"name": "r²SCAN with spin–orbit coupling, by second variation with a local stand-in for r²SCAN's exchange–correlation kernel in the spins' response", "program": "dft", "known_error": "On 20 ferromagnetic metals in our tests, given their measured structures and orders, it had the measured easy direction for 15 and the anisotropy constant within a factor of two for 10, but another order can reverse its sign."}, "notes": ["These values belong to the calculated collinear order, which may well not be the real one, and another order would have others.", "The finest k-mesh has 3,456 points, with 78 empty bands and a smearing of 0.1 eV.", "An element's sites are numbered as they come in the structure.", "The remaining notes are on the crystal's structure and ground state.", "r²SCAN+U can choose the wrong magnetic order, or give one to a crystal that really has none."], "caution": "The crystal's structure or ground state is in some doubt; see the notes after the results.", "values": {"anisotropy_constant_MJ_per_m3": null}, "structure": {"cell": {"a": 3.98, "c": 7.866}, "sites": [["Sr", "2g", 0, 0, 0.2345], ["Fe", "1c", 0.5, 0.5, 0], ["Sn", "1d", 0.5, 0.5, 0.5], ["O", "2e", 0, 0.5, 0.5], ["O", "2f", 0, 0.5, 0], ["O", "2h", 0.5, 0.5, 0.2382]], "relaxed_in": "r²SCAN+U (U = 2.5 eV on Fe)", "starting_structure": "a calculated one from the Materials Project"}, "ground_state": {"method": "r²SCAN+U", "program": "dft", "energy_above_hull_meV_per_atom": 42, "magnetic_order": "ferromagnetic", "kind_of_order_is_decided_in_this_method": false}, "notes_on_the_results": {"notes": ["None of the figures below is given as a value, since it is an oxide or a halide that comes out as a metal, which is often false and then spoils the anisotropy.", "Spin–orbit coupling is added to the collinear state by second variation. In r²SCAN the spin moments within atomic spheres are Fe 3.21, O2 0.11, O3 0.08 μB. This calculation leaves out the U, so its moments and gap differ from the ground state's. The net spin moment gives μ₀M = 0.37 T.", "The spins come out lying in the plane at right angles to c. Along c they cost 0.110 meV per magnetic atom more, so K = −0.141 MJ/m³, to within about 0.005 from the k-points and their smearing.", "Orbital moments within atomic spheres, in second variation, with the spins along c and then along a, and positive where parallel to the atom's spin: Fe 0.015 and 0.006; O2 0.003 and 0.001; O3 0.000 and 0.002 μB.", "The remaining notes are on the crystal's structure and ground state.", "The magnetic order is undecided, since the lowest states are too close to rank with confidence.", "The Fe ions lie on a symmetry axis and, by a rough count from the net moment, may have their d level partly filled, and no run started from a Jahn–Teller distortion that alternates from ion to ion. So r²SCAN+U could have missed a gap that needs such a distortion, or an order of the orbitals or charges.", "The crystal comes out as a metal with its U, which suits insulators: a U favours moments, and an order of charges or orbitals that would open a gap can be missed."]}, "run_times": {"this_property": ["r²SCAN single point with force-theorem magnetic anisotropy, 2 runs (10 atoms, 432 k-points, spin-polarised): 31 s and 91 s (3,456-point k-mesh for the non-self-consistent bands) on 16 vCPUs (Intel Xeon).", "pymatgen, Ewald sums of magnetic dipoles: 1 s on 4 vCPUs (AMD EPYC).", "Together these used 33 vCPU-minutes."]}}